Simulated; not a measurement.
{"formula": "FePd12Al3", "space_group": "P4/mmm", "property": "electric field gradients and quadrupole couplings", "method": {"name": "r²SCAN", "program": "our DFT code", "known_error": "In our tests on 74 crystals, none a known magnet or with a U, 83 quadrupole couplings lay typically 10% from the measured ones, but small ones can be far off, and in four salts with nearly degenerate d orbitals Fe's Mössbauer splittings were mostly 1.6 to 3 times too large."}, "notes": ["The gradients are for atoms at rest. Vzz is the tensor's principal value of largest size. A coupling is the size of eQVzz/h, for the isotope's tabulated quadrupole moment Q (Stone, IAEA, INDC(NDS)-0833, 2021). A site's number counts its element's sites in the structure's order.", "The gradients are those of the magnetic state, whose order, uneven filling of the orbitals or slight distortion can give a site a gradient or an asymmetry that the structure's symmetry forbids. Where it makes a site's atoms differ, the largest is given. An NQR line leaves out the hyperfine field of that order, which would split it.", "The remaining notes are on the crystal's structure and ground state.", "r²SCAN puts the magnetic metals Cr, Fe and Co too low in energy beside many of their compounds, so one that has been made can seem unstable, most of all where that element is among its competing phases.", "r²SCAN can give a metal moments that are too large, or that the real one lacks, and can choose the wrong order."], "caution": "Some of these results are doubtful; see the notes after them.", "values": {"sites": {"Fe": {"Vzz_1e21_V_per_m2": 0.02}, "Pd1": {"Vzz_1e21_V_per_m2": -2.73, "asymmetry": 0.0, "isotope": "105Pd", "quadrupole_coupling_size_MHz": 43.6, "highest_NQR_line_MHz": 13.1}, "Pd2": {"Vzz_1e21_V_per_m2": -4.95, "asymmetry": 0.0, "isotope": "105Pd", "quadrupole_coupling_size_MHz": 78.9, "highest_NQR_line_MHz": 23.7}, "Pd3": {"Vzz_1e21_V_per_m2": -4.4, "asymmetry": 0.0, "isotope": "105Pd", "quadrupole_coupling_size_MHz": 70.2, "highest_NQR_line_MHz": 21.1}, "Pd4": {"Vzz_1e21_V_per_m2": -3.73, "asymmetry": 0.15, "isotope": "105Pd", "quadrupole_coupling_size_MHz": 59.5, "highest_NQR_line_MHz": 17.8}, "Pd5": {"Vzz_1e21_V_per_m2": -4.86, "asymmetry": 0.01, "isotope": "105Pd", "quadrupole_coupling_size_MHz": 77.6, "highest_NQR_line_MHz": 23.3}, "Al1": {"Vzz_1e21_V_per_m2": -0.01}, "Al2": {"Vzz_1e21_V_per_m2": -0.07, "asymmetry": 0.0, "Vzz_axis": "along c", "isotope": "27Al", "quadrupole_coupling_size_MHz": 0.245, "highest_NQR_line_MHz": 0.074}}}, "structure": {"cell": {"a": 3.879, "c": 15.396}, "sites": [["Fe", "1a", 0, 0, 0], ["Pd", "1c", 0.5, 0.5, 0], ["Pd", "1d", 0.5, 0.5, 0.5], ["Pd", "2h", 0.5, 0.5, 0.249], ["Pd", "4i", 0, 0.5, 0.124], ["Pd", "4i", 0, 0.5, 0.3744], ["Al", "1b", 0, 0, 0.5], ["Al", "2g", 0, 0, 0.2505]], "relaxed_in": "r²SCAN", "starting_structure": "a calculated one from the Alexandria database"}, "ground_state": {"method": "r²SCAN", "program": "our DFT code", "energy_above_hull_meV_per_atom": 40, "magnetic_order": "antiferromagnetic", "kind_of_order_is_decided_in_this_method": false}, "notes_on_the_results": {"notes": ["At Al2, a coarser mesh of k-points changes the gradient by 24%.", "By Löwdin's projections, Al1's p orbital along the axis of Vzz holds 0.68 electrons, and the two across it 0.68 each on average; Al2's p orbital along the axis of Vzz holds 0.70 electrons, and the two across it 0.68 each on average. These counts move charge from anions to cations, so they compare only between sites with like neighbours, and to about 0.03 electron. In our tests an imbalance of under 0.2 electron followed the gradient poorly.", "The gradient at Pd1, Pd2, Pd3, Pd4 and Pd5 is what is left of large parts that cancel. In our repeats of gradients over 0.3 × 10²¹ V/m² that passed our other checks, our DFT code's and VASP's sizes differed by over a quarter at 3 of 36 sites of Pd and 12 of 55 of Pt.", "At Fe, Pd1, Pd2, Pd3, Pd4 and Pd5, a coarser mesh of k-points may change the gradient by up to a quarter, or by 0.04 × 10²¹ V/m² where it is small.", "At Fe the asymmetry comes out as 0.00. Only Vzz is given as a value, and it shows only that the gradient is near zero, since in a metal so small a one may be mostly the k-mesh's noise.", "At Al1 the asymmetry comes out as 0.00, with Vzz along c, and 27Al's coupling and highest NQR line as 0.051 and 0.015 MHz. Only Vzz is given as a value, and it shows only that the gradient is near zero, since in a metal so small a one may be mostly the k-mesh's noise.", "The remaining notes are on the crystal's structure and ground state.", "The magnetic order is undecided, since the lowest states are too close to rank with confidence."]}, "run_times": {"this_property": ["Our DFT code, r²SCAN single point with electric field gradients, 2 runs (32 atoms, spin-polarised): 2.2 min (128 k-points) and 3.4 min (242 k-points) on 16 vCPUs (Intel Xeon).", "Our DFT code, r²SCAN single point (32 atoms, 576 k-points, spin-polarised): 7.7 min on 16 vCPUs (Intel Xeon).", "Together these used 3.5 vCPU-hours."]}}